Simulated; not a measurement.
{"formula": "V3CSb", "space_group": "Cmcm", "property": "Mössbauer parameters", "of": {"nucleus": "121Sb"}, "method": {"name": "r²SCAN", "program": "dft", "known_error": "In our tests its isomer shifts missed 16 measured ones by 0.5 mm/s on average, and its quadrupole couplings missed 83 measured ones of various elements, three of them Sb's, by 10% in the median."}, "notes": ["The parameters are for atoms at rest. Velocities are for the γ ray of 37.13 keV. The coupling is eQVzz, for the ground level's tabulated quadrupole moment Q of −543 mb (Stone, IAEA, INDC(NDS)-0833, 2021).", "The hyperfine field rests on the calculated magnetic order, leaves out its orbital and dipolar parts, and isn't given as a value. At Sb in Pd₂MnSb it was 15% too large (Phys. Rev. C 13, OSTI 7362589).", "The isomer shift is against InSb, from the density at the nucleus by a straight line that is fitted to the measured shifts of 16 sites. In our tests that line put InSb itself at +0.47 mm/s, and not at zero. How well it ranks similar crystals hasn't been tested.", "Spin–orbit coupling is left out, which can move the gradients at and beside Sb. In our tests it moved some heavy elements' by next to nothing, and Bi's in Bi₂Se₃ by over half.", "The gradients are those of the magnetic state, whose order, uneven filling of the orbitals or slight distortion can give a site a gradient or an asymmetry that the structure's symmetry forbids."], "caution": "The crystal's structure or ground state is in some doubt; see the notes after the results.", "structure": {"cell": {"a": 3.121, "b": 11.067, "c": 7.948}, "sites": [["V", "4c", 0, 0.0292, 0.25], ["V", "8f", 0, 0.3866, 0.0493], ["C", "4a", 0, 0, 0], ["Sb", "4c", 0, 0.7387, 0.25]], "relaxed_in": "r²SCAN", "starting_structure": "a calculated one from the Alexandria database"}, "values": {"sites": {"Sb": {"isomer_shift_mm_per_s": 1.85, "quadrupole_coupling_mm_per_s": -7.92, "Vzz_1e21_V_per_m2": 18.1, "asymmetry": 0.46, "Vzz_axis": "along a", "contact_hyperfine_field_T": null}}}, "ground_state": {"method": "r²SCAN", "program": "dft", "energy_above_hull_meV_per_atom": 92, "magnetic_order": "antiferromagnetic"}, "notes_on_the_results": {"notes": ["At Sb the calculation gives a contact hyperfine field of size 31.3 T.", "By Löwdin's projections, Sb's valence shell holds 1.56 s and 3.73 p electrons, of which the p orbital along the axis of Vzz holds 1.10 electrons, and the two across it 1.32 each on average. These counts move charge from anions to cations, so they compare only between sites with like neighbours, and to about 0.03 electron. In our tests such counts followed large changes of a gradient, but not always those of about 10%. In a few test crystals an s electron was worth about −19 mm/s of shift, and a p electron +1.", "The remaining notes are on the crystal's structure and ground state.", "Only some starts reach its moments, and DFT often gives such a metal moments that the real one lacks, so this one's may not be real."]}, "run_times": {"this_property": ["r²SCAN single point with electric field gradients, 2 runs (20 atoms, spin-polarised): 2.1 min (360 k-points) and 2.2 min (700 k-points) on 16 vCPUs (AMD EPYC).", "r²SCAN single point (20 atoms, 400 k-points, spin-polarised): 1.9 min on 16 vCPUs (AMD EPYC).", "Together these used 1.7 vCPU-hours."]}}